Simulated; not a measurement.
{"formula": "NiPa4O10", "space_group": "P-1", "property": "magnetic ground state among collinear orders", "method": {"name": "r²SCAN+U (U = 2.4 eV on Ni)", "program": "dft", "known_error": "On oxides and halides with a U in our tests, it told rightly whether a magnet has a net moment or is an antiferromagnet in 158 of 184, missed measured ordered moments by 0.3 μB on average, and gave an order to 10 of 11 that really have none."}, "notes": ["The moments are spins alone, and a site's is that within a sphere whose radius is about 0.4 of its atom's shortest bond.", "A label such as Pa2 counts that element's sites, in the structure's order.", "The values with spin–orbit coupling rest on a further run, with no atom moved and the spins started along c. All the others leave it out.", "The polarisation is averaged over about 0.1 eV, and is negative since it favours the spin of the negative moments.", "Few compounds of Pa have been made, so a missing competing phase is likelier than usual.", "With a U, an order of the d orbitals can distort a crystal far more than it really does."], "caution": "Some of these results are doubtful; see the notes after them.", "structure": {"cell": {"a": 5.381, "b": 6.5, "c": 6.568, "alpha": 81.13, "beta": 66.25, "gamma": 67.47}, "sites": [["Ni", "1a", 0, 0, 0], ["Pa", "2i", 0.1969, 0.3982, 0.1921], ["Pa", "2i", 0.3962, 0.8076, 0.3988], ["O", "2i", 0.0385, 0.0937, 0.3012], ["O", "2i", 0.1391, 0.2985, 0.8963], ["O", "2i", 0.2435, 0.5063, 0.5067], ["O", "2i", 0.3829, 0.6807, 0.1086], ["O", "2i", 0.4943, 0.8841, 0.6818]], "relaxed_in": "r²SCAN+U (U = 2.4 eV on Ni)", "starting_structure": "a calculated one from the Alexandria database"}, "values": {"magnetic_order": "ferrimagnetic", "kind_of_order_is_decided_in_this_method": true, "net_moment_μB_per_formula_unit": 0.0, "site_moments_μB": {"Ni": 1.29, "Pa2": -0.25, "Pa1": -0.29}, "spin_polarisation_at_fermi_level_percent": -98, "whole_band_gap_of_the_insulating_spin_eV": 2.92, "with_spin_orbit": {"sizes_of_spin_moments_μB": {"Ni": 1.28, "Pa": 0.17}, "net_spin_moment_μB_per_formula_unit": 0.51}, "without_it_on_the_same_k_points": {"sizes_of_spin_moments_μB": {"Ni": 1.29, "Pa": 0.27}, "net_spin_moment_μB_per_formula_unit": 0.0}, "list_of_orders": [{"order": "parallel spins on Ni", "energy_meV_per_magnetic_atom": 0}, {"order": "spins opposed in all of the Ni–Ni pairs at 5.38 Å, none at 6.50 Å and none at 6.57 Å", "energy_meV_per_magnetic_atom": 10.3}, {"order": "spins opposed in all of the Ni–Ni pairs at 5.38 Å, none at 6.50 Å and all at 6.57 Å", "energy_meV_per_magnetic_atom": 10.3}, {"order": "spins opposed in all of the Ni–Ni pairs at 5.38 Å, all at 6.50 Å and none at 6.57 Å", "energy_meV_per_magnetic_atom": 11.1}]}, "ground_state": {"method": "r²SCAN+U", "program": "dft", "energy_above_hull_meV_per_atom": 130}, "notes_on_the_results": {"notes": ["By their coarse meshes of k-points, the list's energies can be several meV off.", "The crystal's relaxation began in space group I4/m with 15 atoms in the primitive cell, and didn't keep that symmetry.", "The lowest calculated mixture of competing phases rests on the fitted energy of Ni, with which that metal's compounds are usually off by 0.1 eV for each of its atoms, and seldom by over 0.3. Alloys and other metal-rich compounds of Ni are left out in r²SCAN+U, and one of them might lower the mixture.", "The sites' moments are cancelled by an opposed spin that is spread over the other atoms and between them.", "This is the lowest state found from ten collinear starts. The list's distances and energies, per Ni, are from rougher runs with fewer k-points, on the structure relaxed from parallel spins. With the two compared states relaxed and with the full k-points, the best other state whose large spins aren't parallel lies 5.8 meV per Ni higher. The list leaves out further states, from +11.2 up.", "The electrons with a U may settle in several states, and this is the lowest that a search found in this cell. The orbitals with a U have less symmetry than the starting structure, and the atoms were free to follow. A run that starts from free atoms' orbitals, with high parallel spins, ends instead in another metallic state. That lies 35 meV per atom above the lowest state that a search of the orbitals finds, with both on a starting guess that a learned potential had relaxed and DFT hadn't.", "The ground state's Fermi level lies about 0.4 eV above a gap of about 1.7 eV, with 2 electrons between them for every 15 atoms. It is a half-metal, with its gap in the spin of the positive moments. r²SCAN puts the filled 5f levels of protactinium too high and the empty ones too low, which can close a gap, and then makes its magnetic order and spin polarisation unreliable.", "The crystal comes out as a metal with its U, which suits insulators: a U favours moments, and an order of charges or orbitals that would open a gap can be missed.", "Spin–orbit coupling takes the ground state's density of states at the Fermi level from 0.55 to 0.85 per eV per atom. So large a change may come from a sharp peak, and is then unreliable."]}}